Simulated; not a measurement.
{"formula": "Ta2Nb3Au", "space_group": "P4/mmm", "property": "relaxed structure and formation energy", "method": {"name": "r²SCAN", "program": "our DFT code", "known_error": "On alloys and other crystals with few anions or none in our tests, it missed measured formation enthalpies by 0.05 eV per atom and volumes by 1.5% on average. Its competing phases and elements may have used any of our builds. Put on one zero, their energies agreed within 0.13 meV per atom in nine of ten, but about one magnetic run in fifty ended in another state."}, "notes": ["A learned potential took the relaxation's first steps, and DFT finished it. No distortion of lower symmetry was looked for, except any that an order of spins or orbitals brings, so the crystal may be unstable against one.", "The values with spin–orbit coupling rest on a further run, with no atom moved. All the others leave it out. In our tests on six compounds, our DFT code and VASP differed by 0.01 eV per atom on average in the coupling's effect on the formation energy.", "The hull is built from a list of measured and predicted phases of these elements, in the same method. Most of those were relaxed by a learned potential and then loosely by DFT, which in a few left the potential's cell as it was.", "In our tests the cohesive energies of 22 transition metals missed by 0.4 eV per atom on average, and a compound carries its elements' errors in proportion.", "The states at the Fermi level are averaged over about 0.1 eV.", "A label such as Nb1 counts that element's sites, in the structure's order.", "The formation energy is relative to bcc Ta, bcc Nb and fcc Au.", "Our list of phases has no other structure of this formula, so none was compared."], "values": {"formation_energy_eV_per_atom": -0.037, "energy_above_hull_meV_per_atom": 66, "cohesive_energy_eV_per_atom": 6.48, "band_gap_eV": 0.0, "states_at_fermi_level_per_eV_per_atom": 0.95, "unenhanced_sommerfeld_coefficient_mJ_per_K2_per_mol_of_atoms": 2.25, "density_g_per_cm3": 12.93, "volume_Å3_per_atom": 17.93, "magnetic_order": "none", "formation_energy_with_spin_orbit_eV_per_atom": -0.054, "band_gap_with_spin_orbit_eV": 0.0, "states_at_fermi_level_with_spin_orbit_per_eV_per_atom": 0.94, "dimensions_of_bonding": 3, "is_polar": false, "nearest_neighbours_Å": {"Ta–Nb": 2.82, "Nb–Au": 2.88}, "neighbours": {"Ta": "8 Nb (4 at 2.82 and 4 at 2.88 Å), 1 Au at 3.15 Å and 5 Ta (1 at 3.25 and 4 at 3.36 Å)", "Nb1": "8 Ta at 2.88 Å and 6 Nb (2 at 3.15 and 4 at 3.36 Å)", "Nb2": "4 Ta at 2.82 Å, 4 Au at 2.88 Å and 6 Nb (1 at 3.15, 1 at 3.25 and 4 at 3.36 Å)", "Au": "8 Nb at 2.88 Å, 2 Ta at 3.15 Å and 4 Au at 3.36 Å"}, "lowest_mixture_of_other_formulas": [{"formula": "TaNb12Au3", "space_group": "Pmmm", "share_of_atoms": 0.662, "formation_energy_eV_per_atom": -0.121, "structure_is_by_analogy": true}, {"formula": "Ta8Au", "space_group": "I4/mmm", "share_of_atoms": 0.321, "formation_energy_eV_per_atom": -0.062, "structure_is_from": "Alexandria"}, {"formula": "Ta2NbAu2", "space_group": "I4/mmm", "share_of_atoms": 0.017, "formation_energy_eV_per_atom": -0.18, "structure_is_from": "OQMD"}], "energy_above_that_mixture_meV_per_atom": 66}, "structure": {"cell": {"a": 3.355, "c": 9.552}, "sites": [["Ta", "2g", 0, 0, 0.1702], ["Nb", "1c", 0.5, 0.5, 0], ["Nb", "2h", 0.5, 0.5, 0.3299], ["Au", "1b", 0, 0, 0.5]], "relaxed_in": "r²SCAN", "before_relaxation": {"source": "a calculated one from the Alexandria database", "space_group": "P4/mmm", "cell": {"a": 3.372, "c": 9.611}, "sites": [["Ta", "2g", 0, 0, 0.17], ["Nb", "1c", 0.5, 0.5, 0], ["Nb", "2h", 0.5, 0.5, 0.328], ["Au", "1b", 0, 0, 0.5]]}}, "notes_on_the_results": {"notes": ["No lower state came from starting with parallel or opposed spins."]}, "run_times": {"relaxation_and_ground_state": ["The learned potential PET-MAD, first guess at the structure, which DFT may not use (6 atoms): 10 s on 4 vCPUs (AMD EPYC).", "Our DFT code, r²SCAN single point, 17 runs: from 8 s (6 atoms, 288 k-points, light settings) to 30 s (12 atoms, 144 k-points, spin-polarised, light settings) on 4 vCPUs (AMD EPYC), summing to 4.7 min.", "Our DFT code, r²SCAN relaxation (6 atoms, 384 k-points, 5 steps): 17 s on 4 vCPUs (AMD EPYC).", "Our DFT code, r²SCAN single point with band energies (6 atoms, 392 k-points, bands at 205 k-points): 18 s on 4 vCPUs (AMD EPYC).", "Our DFT code, r²SCAN single point with density of states (6 atoms, 243 k-points, 1,944-point k-mesh for the density of states): 13 s on 4 vCPUs (AMD EPYC).", "Our DFT code, r²SCAN+SOC single point with density of states (6 atoms, 243 k-points, 1,944-point k-mesh for the density of states): 16 s on 16 vCPUs (AMD EPYC).", "Together these used 27 vCPU-minutes."]}}